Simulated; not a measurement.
{"property": "formation energy and charge levels of a defect in a 2D semiconductor or insulator", "host": "monolayer GaSe (GaSe type)", "formula": "GaSe", "defect": "I on a site of Se", "symbol": "I_Se", "series": ["Atoms on a site of Se, in monolayer GaSe, with what is put in changing", "Monolayers with I on the site of an anion, with the host changing"], "method": "Plane-wave PAW DFT in our DFT code, on a free-standing monolayer that repeats only in its plane, with no symmetry and no vibrations. r²SCAN+rVV10 made 68 rough relaxations in a cell of 48 sites at one k-point, from different sites, remade bonds, random moves and net spins, and from the lowest neutral shapes among 120 relaxations in a learned potential. The search had no starts from the learned potential PET-MAD. In 3,051 other cases its starts gave a neutral form over 0.1 eV (4% of a typical gap) below the other first starts' in 1.0%, and such a form of another defect in 2.4%. That test covered only neutral states. r²SCAN+rVV10 relaxed the lowest few at each charge in the main cell of 144 sites at Γ, and HSE06, which has no dispersion here, relaxed the lowest few of those, and each charge's shape at the next. r²SCAN+rVV10 also tried HSE06's lowest. rev-vdW-DF2 relaxed only r²SCAN+rVV10's lowest, or failing that HSE06's. Each of these three functionals has its own lattice, which is held. Forces were brought under 0.025 eV/Å. The charges from −2 to +2 were tried. The screened hybrid is a single point on HSE06's structure. It is r²SCAN with a share of exact exchange that follows the sheet's calculated screening, from 13% at short range to 100% at long range. Spin–orbit coupling is only in the values that name it, which are single points with any moment along the normal. Each listed charge's lowest state in the main cell was tested by our DFT code's search for lower electronic states. A charged cell is corrected to a lone defect by our own form of the dielectric-slab correction (after Komsa and others, Phys. Rev. X 4, 031044), with r²SCAN+rVV10's static polarisabilities and the far atoms' potentials.", "lab_check_and_known_error": "This kind missed its lab check for levels, sites and ionisation energies, and passed it for the type of doping. The levels were measured by tunnelling in Mo and W dichalcogenides on substrates, while these sheets are free, and are themselves uncertain by 0.1 to 0.35 eV. With spin–orbit shifts added, HSE06's one-electron levels missed 21 measured depths by 0.30 eV on average (14% of the gap, against a mark of 10%), mostly by being shallower, and ordered 87% of clearly different pairs rightly. Its charge transition levels missed 12 by 0.29 eV (15%), the screened hybrid's by 0.27 (14%), and both ordered only 55% rightly. HSE06 had the measured type of doping in 24 of 26 cases, and the site, shape or spin in 10 of 14, some of them measured on thicker crystals, and two hosts' ionisation energies missed by 3% on average. Before doubtful measurements were set aside those were 25 of 29, 10 of 15 and, for three hosts, 6%. No formation energy was checked against a measurement. In r²SCAN+rVV10, and mostly in Mo and W dichalcogenides, a cell about twice as large moved formation energies and levels by 0.02 eV on average (under 1% of the mean energy or gap), though a shallow carrier's can move by 0.2. In that functional VASP repeated 49 formation energies to 0.02 eV on average (0.7% of their mean size), and 99 levels to under 0.01 eV (0.3% of the gap). In 59 cases from across this kind, a search with three times the starts found an HSE06 state that was over 0.1 eV lower (4% of a typical gap) at 10 of 195 charges, by up to 0.85 eV, though at none in a Mo or W dichalcogenide.", "definitions": "A defect counts as named while its guests stay near their sites and no other atom leaves its own by most of a bond. Other defects of the same atoms, such as swaps, weren't searched in full. Charge transition levels are thermodynamic, between the lowest shapes and spins found at each charge, and include the weakly screened energy of charging a sheet in vacuum. Of the band gaps, only the screened hybrid's and G₀W₀'s have that energy too, so a level just beyond another method's edge (a negative depth) can be inside a free sheet's gap. The screened hybrid's depths can be a few tenths of an eV too large, as its gap is mostly wider than G₀W₀'s and lacks spin–orbit coupling. A substrate or a dielectric would narrow the gap, and make donors and acceptors shallower. A carrier spreads over the cell if its mean weight on the outer half of the atoms is over 60% of that on all. A charge that is only such a carrier isn't counted, and a method that doesn't hold a charge has no value for its levels. A defect that is positive at mid-gap acts as a donor, and one that is negative as an acceptor, while a neutral one may still be a deep trap. There two charges are given where a level lies within 0.1 eV, and a neutral defect's spread carrier counts as given up. The screening length is 2π times the in-plane polarisability. One-electron levels are Kohn–Sham eigenvalues above that method's valence band, aligned by the far atoms with no charge correction. They're among the ten bands on either side of the last filled one, less those that spread over the cell. Without spin or spin–orbit coupling each holds two electrons. HSE06's solid reservoirs have r²SCAN+rVV10's cells, which are scaled to its own minimum unless they hold layers, chains or molecules. In a limit that is rich in one of the host's elements, the monolayer sets the other's, and no further compound is considered. A method in which the monolayer is unstable against its elements has no such limits. Heights count from the bent sheet, and nearest atoms are in Å from the defect's middle, with z along the normal. Moments are Hirshfeld's. A small v is a vacancy.", "notes": ["At the charge +2, r²SCAN+rVV10 didn't hold a further hole at the defect.", "At the charge -2 an atom drifted away from the sheet in at least one method, so the levels and the stable charges leave it out."], "host_values": {"lattice_constants_Å": {"HSE06": [3.776], "r²SCAN+rVV10": [3.751], "rev-vdW-DF2": [3.793]}, "bonds_in_HSE06_Å": {"Ga–Ga": [2.46], "Ga–Se": [2.47]}, "band_gap_eV": {"HSE06": 2.85, "screened hybrid": 3.74, "r²SCAN+rVV10": 2.59, "rev-vdW-DF2": 1.86, "r²SCAN+rVV10 with spin–orbit coupling": 2.57, "G₀W₀ from r²SCAN, on HSE06's structure": 3.68}, "valence_band_from_the_vacuum_eV": {"HSE06": -6.31, "screened hybrid": -6.79, "r²SCAN+rVV10": -6.08, "rev-vdW-DF2": -6.02, "r²SCAN+rVV10 with spin–orbit coupling": -6.06}, "static_screening_length_in_r²SCAN+rVV10_Å": 37.5, "carriers_trapped_by_the_perfect_sheet": {"about": "In the same cells and methods, the sheet with no defect was searched for a pair of holes or of electrons that traps itself, from joined atoms and broken bonds, and in HSE06 for a single carrier, from a few distortions. A positive depth means that they are lower trapped than in the band, and a negative one that the state is metastable. No barrier to trapping was calculated, and none of this was checked against a measurement.", "states": [{"carriers": "two electrons", "structure_in_HSE06": "One Ga lies 0.44 Å inwards and 0.91 Å sideways from a site of Ga, with 2 Ga at 2.42 and 2.65 Å and 2 Se at 2.49 Å. From it, that site's other neighbours are 1 Se at 3.48 Å. One Ga lies 0.45 Å inwards and 0.92 Å sideways from a site of Ga, with 2 Ga at 2.42 and 2.65 Å and 2 Se at 2.48 and 2.50 Å. From it, that site's other neighbours are 1 Se at 3.50 Å. Those two sites are 4.51 Å apart.", "transition": "(0/-2)", "below_the_conduction_band_eV": {"HSE06": -0.55, "screened hybrid": -0.11, "r²SCAN+rVV10": -0.57}}, {"carriers": "a hole", "structure_in_HSE06": "No bond is made or broken. The largest moment is 0.08 μB, on Se.", "transition": "(+1/0)", "above_the_valence_band_eV": {"HSE06": -0.27, "screened hybrid": 0.17}}, {"carriers": "two holes", "structure_in_HSE06": "Of the host's atoms, these have drawn apart: Ga–Ga from 2.46 to 4.26 Å.", "transition": "(+2/0)", "above_the_valence_band_eV": {"HSE06": -0.57, "screened hybrid": -0.21, "r²SCAN+rVV10": -0.91}}]}, "formation_energy_eV_per_formula_unit": {"HSE06": -1.42, "r²SCAN+rVV10": -1.26, "rev-vdW-DF2": -1.06}}, "formation_energy_when_neutral_eV": {"from solid I (Cmce) and solid Se (P3_121)": {"HSE06": 2.05, "r²SCAN+rVV10": 2.07, "rev-vdW-DF2": 1.82}, "on the two limits": "They are lower bounds, since a guest's own compounds with the host's elements may form first, which can raise them by several eV.", "Ga-rich, with I from solid I (Cmce)": {"HSE06": 0.63, "r²SCAN+rVV10": 0.81, "rev-vdW-DF2": 0.76}, "Se-rich, with I from solid I (Cmce)": {"HSE06": 2.05, "r²SCAN+rVV10": 2.07, "rev-vdW-DF2": 1.82}}, "charge_with_the_Fermi_level_at_mid_gap": {"HSE06": "+1", "screened hybrid": "+1", "r²SCAN+rVV10": "+1", "rev-vdW-DF2": "+1"}, "charges_stable_within_the_gap": {"HSE06": [1, 0, -1], "screened hybrid": [1, 0, -1]}, "charge_transition_levels": [{"transition": "(+1/0)", "from_the_vacuum_eV": {"HSE06": -4.34, "screened hybrid": -4.41, "r²SCAN+rVV10": -4.39, "rev-vdW-DF2": -4.51, "r²SCAN+rVV10 with spin–orbit coupling": -4.39}, "above_the_valence_band_eV": {"HSE06": 1.97, "screened hybrid": 2.38, "r²SCAN+rVV10": 1.69, "rev-vdW-DF2": 1.5, "r²SCAN+rVV10 with spin–orbit coupling": 1.67}, "below_the_conduction_band_eV": {"HSE06": 0.88, "screened hybrid": 1.36, "r²SCAN+rVV10": 0.9, "rev-vdW-DF2": 0.36, "r²SCAN+rVV10 with spin–orbit coupling": 0.9}}, {"transition": "(0/-1)", "from_the_vacuum_eV": {"HSE06": -4.15, "screened hybrid": -4.11, "r²SCAN+rVV10": -4.19, "rev-vdW-DF2": -4.44, "r²SCAN+rVV10 with spin–orbit coupling": -4.2}, "above_the_valence_band_eV": {"HSE06": 2.16, "screened hybrid": 2.69, "r²SCAN+rVV10": 1.89, "rev-vdW-DF2": 1.57, "r²SCAN+rVV10 with spin–orbit coupling": 1.86}, "below_the_conduction_band_eV": {"HSE06": 0.68, "screened hybrid": 1.05, "r²SCAN+rVV10": 0.7, "rev-vdW-DF2": 0.29, "r²SCAN+rVV10 with spin–orbit coupling": 0.71}}], "agreement_of_the_methods": "HSE06, r²SCAN+rVV10 and rev-vdW-DF2 agree on the sign of the formation energy from the elements, and span 0.25 eV, or 12% of the largest. HSE06, screened hybrid, r²SCAN+rVV10 and rev-vdW-DF2 agree on its charge at mid-gap. From the vacuum, the 4 functionals' (+1/0) levels span 0.17 eV, or 6% of HSE06's gap. From the vacuum, the 4 functionals' (0/-1) levels span 0.33 eV, or 12% of HSE06's gap.", "states": [{"charge": 1, "method": "HSE06", "net_spin_μB": 0, "structure": "One I lies 0.16 Å outwards from a site of Se, with 3 Ga at 2.80 Å.", "Bader_charges_e": ["I -0.39"], "one_electron_levels_in_the_gap_eV": {"HSE06": ["2.76: empty, 61% on Ga, 36% on Se"], "r²SCAN+rVV10 with spin–orbit coupling": ["2.36 (×2): empty", "2.48 (×4): empty"]}, "charge_correction_eV": 0.74, "nearest_atoms": ["I 0.00 0.00 2.55", "Ga 2.12 1.22 1.19", "Ga 0.00 -2.45 1.19", "Ga -2.12 1.23 1.19", "Se 1.91 3.32 2.41", "Se 3.83 0.00 2.41", "Se -1.91 -3.32 2.41", "Se -1.91 3.32 2.41", "Se 1.92 -3.32 2.41", "Se -3.83 0.00 2.41"]}, {"charge": 0, "method": "HSE06", "net_spin_μB": 1, "structure": "One I lies 0.20 Å outwards from a site of Se, with 2 Ga at 2.70 Å. From it, that site's other neighbours are 1 Ga at 3.55 Å.", "largest_moments_μB": ["Ga 0.29", "Ga 0.10", "Se 0.07", "Ga 0.06", "Ga 0.06", "Se 0.05", "Se 0.05"], "Bader_charges_e": ["I -0.41"], "one_electron_levels_in_the_gap_eV": {"HSE06": ["1.59: up, filled, 63% on Ga, 35% on Se", "2.55: down, empty, 62% on Ga, 37% on Se"], "r²SCAN+rVV10 with spin–orbit coupling": ["1.42: filled", "2.15: empty"]}, "nearest_atoms": ["I 0.00 0.00 2.58", "Ga 2.01 1.18 1.21", "Ga -0.02 -2.33 1.22", "Ga -2.72 1.57 0.92", "Se 3.81 0.02 2.39", "Se 1.89 -3.30 2.39", "Se 1.88 3.32 2.38", "Se -1.94 -3.29 2.38", "Se -1.92 3.34 2.45", "Se -3.85 -0.01 2.44"], "next_states_found": [{"higher_by_eV": {"HSE06": 0.13}, "net_spin_μB": 1, "structure": "One I lies 0.63 Å outwards and 0.31 Å sideways from a site of Se, with 2 Ga at 2.75 Å. From it, that site's other neighbours are 1 Ga at 3.21 Å."}]}, {"charge": -1, "method": "HSE06", "net_spin_μB": 0, "structure": "One I lies 1.40 Å outwards and 0.69 Å sideways from a site of Se, with 1 Ga at 2.65 Å. From it, that site's other neighbours are 2 Ga at 3.52 Å. Of the host's atoms, these have drawn together: Ga–Ga from 3.78 to 2.67 Å.", "Bader_charges_e": ["I -0.48"], "one_electron_levels_in_the_gap_eV": {"HSE06": ["0.06: filled, 63% on Se, 36% on Ga", "0.19: filled, 63% on Se, 35% on Ga", "0.96: filled, 55% on Ga, 33% on Se, 12% on I"], "r²SCAN+rVV10 with spin–orbit coupling": ["0.05 (×2): filled", "0.19 (×2): filled", "0.90 (×2): filled", "2.54 (×2): empty"]}, "charge_correction_eV": 0.75, "nearest_atoms": ["I 0.00 -0.35 3.84", "Ga 1.33 1.54 1.17", "Ga -1.33 1.54 1.16", "Ga 0.00 -1.84 1.65", "Se -3.48 0.41 2.31", "Se 3.48 0.41 2.31", "Se 1.97 -3.09 2.45", "Se -1.97 -3.09 2.45", "Se -1.83 3.67 2.35", "Se 1.83 3.68 2.36"], "next_states_found": [{"higher_by_eV": {"HSE06": 0.24}, "net_spin_μB": 0, "structure": "One Ga lies 0.51 Å inwards and 1.27 Å sideways from a site of Ga, with 3 Ga at 2.44 and 2.86 (×2) Å and 2 Se at 2.59 Å. One I lies 0.23 Å outwards from a site of Se, with 2 Ga at 2.68 Å. Those two sites are 2.47 Å apart."}]}], "lowest_neutral_shapes_of_the_search": [{"method": "r²SCAN+rVV10, roughly, in the small cell", "above_the_lowest_eV": 0.0, "net_spin_μB": 1, "structure": "One I lies 0.19 Å outwards from a site of Se, with 2 Ga at 2.69 Å. From it, that site's other neighbours are 1 Ga at 3.50 Å."}, {"method": "r²SCAN+rVV10, roughly, in the small cell", "above_the_lowest_eV": 0.14, "net_spin_μB": 1, "structure": "One I lies 0.66 Å outwards and 0.27 Å sideways from a site of Se, with 2 Ga at 2.74 Å. From it, that site's other neighbours are 1 Ga at 3.16 Å."}], "run_times": ["r²SCAN+rVV10 single point in our DFT code (48 atoms): 17 s on 4 vCPUs (AMD EPYC).", "r²SCAN+rVV10 rough relaxations of the search, up to eight in turn, in our DFT code, 16 runs (48 atoms): 67 to 7,783 s each on 4 vCPUs (AMD EPYC, AMD EPYC 9755).", "relaxations with a learned potential, and not DFT (48 atoms): 5 s on one shared H100.", "r²SCAN+rVV10 single point in our DFT code, 5 runs (144 atoms): 64 to 316 s each on 16 vCPUs (AMD EPYC, AMD EPYC 9755, Intel Xeon 6975P-C).", "r²SCAN+rVV10 relaxation in our DFT code, 11 runs (144 atoms): 178 to 11,352 s each on 16 vCPUs (AMD EPYC 9755, Intel Xeon 6975P-C).", "HSE06 single point in our DFT code (144 atoms): 14 s on one H200.", "HSE06 relaxation in our DFT code, 8 runs (144 atoms): 14 to 46 s each on one H100.", "HSE06 search for a lower electronic state in our DFT code, 3 runs (144 atoms): 45 to 59 s each on one H100.", "r²SCAN+rVV10 search for a lower electronic state in our DFT code, 3 runs (144 atoms): 417 to 575 s each on 16 vCPUs (AMD EPYC 9755, Intel Xeon 6975P-C).", "screened hybrid single point in our DFT code (144 atoms): 48 s on one H200.", "screened hybrid single point with a search for a lower electronic state in our DFT code, 3 runs (144 atoms): 69 to 143 s each on one H100.", "rev-vdW-DF2 single point in our DFT code (144 atoms): 47 s on 16 vCPUs (AMD EPYC).", "rev-vdW-DF2 relaxation with a search for a lower electronic state in our DFT code, 3 runs (144 atoms): 168 to 711 s each on 16 vCPUs (AMD EPYC 9755).", "r²SCAN+rVV10 spin–orbit single point in our DFT code (144 atoms): 16 s on one H200.", "r²SCAN+rVV10 spin–orbit single point with a search for a lower electronic state in our DFT code, 3 runs (144 atoms): 17 to 46 s each on one H100."]}